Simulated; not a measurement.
{"formula": "Y3AuC", "space_group": "Pnma", "property": "Mössbauer parameters", "of": {"nucleus": "197Au"}, "method": {"name": "r²SCAN", "program": "dft", "known_error": "Those of linear gold(I) were 11 to 38% too small, and those of square-planar gold(III) up to 1.9 mm/s off, most of all where the measured one is near zero."}, "notes": ["Spin–orbit coupling is left out, which can move the gradients at and beside Au. In our tests it moved some heavy elements' by next to nothing, and Bi's in Bi₂Se₃ by over half.", "The line was fitted to shifts from −1.47 to +2.45 mm/s, so one outside that range may be further off."], "structure": {"cell": {"a": 6.989, "b": 9.579, "c": 6.747}, "sites": [["Y", "4c", 0.0184, 0.25, 0.0904], ["Y", "8d", 0.2109, 0.0463, 0.7066], ["Au", "4c", 0.4465, 0.25, 0.9805], ["C", "4a", 0, 0, 0]], "relaxed_in": "r²SCAN", "starting_structure": "a guess, made by putting other elements into another crystal's structure, and relaxing or resizing it with learned potentials"}, "values": {"sites": {"Au": {"isomer_shift_mm_per_s": null, "quadrupole_splitting_mm_per_s": -0.91, "Vzz_1e21_V_per_m2": -7.99, "asymmetry": 0.68, "Vzz_axis": "at 58° to its shortest bond (to Y)"}}}, "ground_state": {"method": "r²SCAN", "program": "dft", "energy_above_hull_meV_per_atom": 0, "magnetic_order": "none"}, "notes_on_the_results": {"notes": ["The parameters are for atoms at rest. Velocities are for the γ ray of 77.3 keV. The splitting has the sign of eQVzz, for the ground level's tabulated quadrupole moment Q of +547 mb (Stone, IAEA, INDC(NDS)-0833, 2021).", "At Au the isomer shift comes out as +6.38 mm/s.", "By Löwdin's projections in the DFT code, Au's d orbitals hold 9.56 electrons, and dxy + dx²−y² − (dxz + dyz)/2 − dz² is −0.01, with z along the axis of Vzz. These counts move charge from anions to cations, so they compare only between sites with like neighbours, and to about 0.03 electron. A positive imbalance makes Vzz more positive, but uneven p orbitals, which aren't counted, often outweigh it.", "The isomer shift is against a source in Pt, from the density at the nucleus by a straight line that is fitted to the measured shifts of 12 sites. It misses those by nearly a fifth of their range, so the shift isn't given as a value."]}, "run_times": {"this_property": ["r²SCAN single point with electric field gradients (20 atoms, 420 k-points): 4.6 min on 4 vCPUs (Intel Xeon).", "r²SCAN single point with electric field gradients on a coarser k-mesh as a check (20 atoms, 200 k-points): 1.7 min on 4 vCPUs (Intel Xeon).", "r²SCAN single point (20 atoms, 200 k-points): 21 s on 16 vCPUs (AMD EPYC).", "Together these used 31 vCPU-minutes."]}}